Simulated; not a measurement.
{"formula": "Zr3NbBi", "space_group": "C2/m", "property": "optical response and colour of a metal", "method": {"name": "r²SCAN", "program": "dft", "known_error": "In our tests on 21 metals, its reflectance near 633 nm missed the measured one by 4 percentage points in the median, but by 19 to 28 in copper, TiN and AuAl₂, and in an earlier test by 38 in VN."}, "notes": ["The spectrum is that of independent particles, without local fields or spin–orbit coupling. The free electrons' damping isn't calculated, but taken as 0.1 eV. The transitions between bands are smeared by 0.1 eV, and their lifetimes, which would smooth peaks and dips, are left out.", "A reflectance is a flat surface's at normal incidence, and the colour is that of its mirror reflection in daylight. They and ε are means over polarisations. The film is free-standing and has that mean ε, and the sunlight is AM1.5G. The sphere is far smaller than the wavelength, and a value for a range is a mean over photon energy.", "The lowest plasmon is taken as the first energy at which ε₁ rises through zero with an ε₂ under 2, or under 5 if that zero is sharp. The strongest peak of energy loss can lie far higher. Over 8 eV ε₁ often grazes zero, so the plasmon can be many eV wide, and another zero could have counted. Its energy hasn't been tested against measurement."], "structure": {"cell": {"a": 11.145, "b": 3.694, "c": 11.147, "beta": 94.53}, "sites": [["Zr", "4i", 0.0347, 0, 0.3548], ["Zr", "4i", 0.2507, 0, 0.7207], ["Zr", "4i", 0.4318, 0, 0.1326], ["Nb", "4i", 0.3385, 0, 0.4674], ["Bi", "4i", 0.1404, 0, 0.0869]], "relaxed_in": "r²SCAN", "starting_structure": "a calculated one from the Alexandria database"}, "values": {"unscreened_plasma_energy_of_free_electrons_eV": 2.58, "least_unscreened_plasma_energy_over_polarisations_eV": 2.06, "polarisation_of_plasmon_and_onset": "in the direction in which the crystal conducts best", "lowest_plasmon_eV": 17.09, "interband_onset_eV": null, "reflectance_percent": {"450 nm": 53, "550 nm": 53, "633 nm": 56, "650 nm": 56}, "permittivity_at_633_nm": {"ε1": 2.7, "ε2": 25}, "interband_ε2": {"0.5 eV": 61, "0.75 eV": 47, "1 eV": 40, "1.25 eV": 35, "1.5 eV": 30, "2 eV": 25, "3 eV": 18, "5 eV": 11}, "colour_CIELAB": {"L*": 79, "a*": 1, "b*": 1, "C*": 1}, "sunlight_absorbed_by_an_opaque_piece_percent": 42, "daylight_through_a_10_nm_film_percent": 19, "width_of_hyperbolic_range_eV": 0.0, "absorption_of_a_small_sphere_in_water_um2_per_um3": {"400 to 700 nm": 12, "700 to 1350 nm": 4.2}, "mean_interband_ε2_from_800_to_2500_nm": 41}, "ground_state": {"method": "r²SCAN", "program": "dft", "energy_above_hull_meV_per_atom": 95, "magnetic_order": "none"}, "notes_on_the_results": {"notes": ["The free electrons' plasma energy is 2.58 eV (3.2 along b, 2.3 at 45° from c and 2.1 at 40° from a). The plasmon is given for light polarised in the direction in which the crystal conducts best. That polarisation's ε₁ first rises through zero at 0.79 eV, but with an ε₂ of 34 that is too damped to count as a plasmon. The lowest zero that is sharp, or has little loss, is the plasmon at 17.09 eV.", "For light polarised in the direction in which the crystal conducts best, the ε₂ of the transitions between bands is already over 1 at 0.3 eV, the lowest energy that is looked at, so no onset is given. A clear window, in which it stays under 1 just above the plasmon, is looked for only where the plasmon lies under 5 eV.", "At 633 nm, by axis, ε is −0.49 + 21i at 30° from a, 3.3 + 29i at 35° from c and 5.4 + 25i along b. Depending on the polarisation, the reflectance runs from 54 to 58%, a contrast of 4 points.", "The absorption of a small sphere of it in water has no strong, clear peak between 0.5 and 5 eV, but rises to 47 μm² per μm³ by 5 eV. The sphere's plasmon needs ε₁ near −3.5 and a small ε₂.", "From 1.79 eV to 3.08 eV, ε₁ is negative for one polarisation and positive for another, and that is the widest of several such stretches. But to count as hyperbolic it has to be larger in size than ε₂ in both, and no such range is 0.05 eV wide. Within that stretch it comes nearest at 2.64 eV, where ε is −1.9 + 20i at 24° from c and 2.3 + 20i at 20° from a."]}, "run_times": {"this_property": ["r²SCAN single point with independent-particle optics (10 atoms, 288 k-points, 144-point k-mesh for the optics, 171 bands, k·p interpolation between the k-points): 56 s on 16 vCPUs (AMD EPYC)."]}}